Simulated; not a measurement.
{"material": "amorphous Si₂₉Se₄₀Te₃₁", "family": "selector and phase-change alloys", "design": {"base": "Te", "second": "Se", "second_percent": 40, "third": "Si", "third_percent": 29, "fourth": null, "fourth_percent": 0}, "nominal_atomic_percent": {"Se": 40.0, "Si": 29.0, "Te": 31.0}, "method": "One cell of this glass, which learned potentials quenched from the melt and DFT then relaxed. One cell's values scatter about the glass's. The melts were cooled under a load, which was chosen to bring six trial glasses near their measured densities. So fast a quench leaves more disorder than a real glass has, and the composition may really crystallise or unmix. VASP then calculated the cells in r²SCAN+rVV10 at one k-point, without spin. A cell counts as relaxed if no force is over 0.15 eV/Å. A learned potential proposes how the ions follow a strain or a field, and directions in which it slides are pinned. That can leave one cell's modulus a fifth too high. The moduli are Voigt's averages, an upper bound. Neighbours are counted within 0.4 Å of the sum of their covalent radii but not across four-membered rings, and their means are over the atoms. The mean bond length averages each kind of bond's median. The formation energy is from the elements' crystals and molecules, whose runs had their own cutoff and k-meshes, with no correction. The electrons' responses are plain r²SCAN's. The spectrum is of independent electrons on a finer mesh, with the empty bands raised by HSE06's shift. Tauc's line is fitted where α is 100,000 to 400,000 per cm. The index is at 1550 nm, from that spectrum alone. The index leaves out the defects' absorption, below the Tauc gap or under 0.25 eV in r²SCAN. A nearly gapless cell's index can be a fifth from the others'.", "check_against_measurements": {"summary": "Against measurements on chalcogenide films and glasses, this method's mean error, and its root-mean-square error in a change, were: density 3% low and 4% (32 cases, and 1 with no value); Young's modulus 14% low and 20% (32 cases); index 7% high and 11% (18 cases); dielectric constant κ 4% high and 24% (8 cases, and 2 with no value); Tauc gap 22% low and 29% (27 cases). Over amorphous materials of all sorts, they were 1% high and 2% for 50 bond lengths, and 1% high and 13% for 53 coordination numbers. Between like materials the Tauc gap did no better than predicting no change. There were too few cases to judge dielectric constant κ. No formation energy or thermal conductivity was compared.", "properties": {"density": {"bar": "met", "least_change_taken_as_resolved": "10%"}, "Young's modulus": {"bar": "missed, with an error in a change of 20%, against a bar of 13% and 44% for predicting no change", "least_change_taken_as_resolved": "22%"}, "refractive index": {"bar": "missed, with an error in a change of 11%, against a bar of 3.5% and 22% for predicting no change", "least_change_taken_as_resolved": "13%"}, "mean bond length": {"bar": "missed, with an error in a change of 2.7% among films, against a bar of 2% and 22% for predicting no change", "least_change_taken_as_resolved": "4%"}, "mean coordination number": {"bar": "missed, with an error in a change of 13% (15% among films), against a bar of 10% and 69% for predicting no change", "least_change_taken_as_resolved": "17%"}}, "failed": {"Tauc gap, between like materials": "an error in a change of 29%, against a bar of 9% and 24% for predicting no change"}}, "atoms_in_the_cell": {"Se": 40, "Si": 29, "Te": 31}, "density_g_per_cm3": 3.651, "youngs_modulus_gpa": 10.786, "mean_coordination": 2.58, "mean_bond_length_angstrom": 2.404, "formation_energy_ev_per_atom": -0.228, "static_dielectric_constant": 7.06, "refractive_index": 2.29, "tauc_gap_ev": 1.669, "bulk_modulus_gpa": 8.577, "shear_modulus_gpa": 4.179, "electronic_dielectric_constant": 5.11, "hse06_gap_between_levels_at_gamma_ev": 1.871, "failures": [], "structure_from_the_learned_potential": {"cubic_cell_side_angstrom": 15.193, "positions_angstrom": {"Se": [[1.579, 1.806, 13.302], [11.887, 1.9, 9.691], [4.419, 12.36, 0.376], [1.93, 3.845, 1.287], [9.614, 5.464, 0.904], [2.924, 9.785, 7.814], [5.312, 6.01, 5.477], [11.822, 9.452, 5.662], [14.987, 3.377, 7.778], [11.138, 8.358, 14.662], [7.019, 0.77, 4.479], [12.045, 12.762, 5.218], [10.419, 0.229, 3.248], [13.517, 13.864, 1.732], [10.651, 9.577, 11.135], [10.346, 14.73, 14.959], [12.945, 6.159, 5.603], [0.583, 13.308, 4.735], [3.688, 4.605, 13.421], [9.998, 7.579, 8.126], [8.138, 7.399, 13.094], [6.146, 14.092, 7.65], [8.774, 11.701, 14.116], [8.642, 12.672, 5.173], [10.629, 11.776, 2.12], [9.605, 0.306, 7.404], [1.822, 11.638, 12.894], [0.432, 4.819, 11.267], [0.823, 8.788, 10.737], [5.531, 10.728, 12.315], [13.031, 0.721, 12.864], [8.448, 4.211, 4.352], [13.375, 7.885, 8.844], [13.63, 0.395, 6.862], [4.899, 7.771, 14.437], [1.143, 8.14, 14.277], [11.327, 6.14, 11.483], [0.989, 11.062, 1.659], [10.278, 4.002, 7.418], [7.353, 13.648, 1.798]], "Si": [[4.293, 8.819, 12.484], [9.256, 12.995, 0.737], [11.383, 7.793, 9.932], [10.322, 7.863, 12.602], [9.855, 2.182, 8.731], [3.226, 10.645, 1.328], [0.478, 1.211, 7.575], [1.674, 2.107, 2.772], [3.018, 2.866, 14.725], [6.966, 5.91, 3.897], [3.035, 8.514, 0.319], [10.457, 13.083, 13.359], [11.729, 13.536, 3.087], [14.007, 13.464, 6.124], [2.012, 9.38, 12.576], [4.013, 12.122, 13.322], [6.479, 12.579, 5.929], [13.483, 8.217, 4.669], [11.991, 7.66, 7.03], [1.318, 4.386, 9.192], [7.435, 0.549, 6.734], [8.427, 14.376, 3.678], [2.218, 3.586, 12.003], [9.069, 7.485, 15.19], [15.082, 14.782, 3.118], [0.689, 9.088, 2.805], [11.118, 0.917, 11.609], [8.185, 4.301, 6.597], [2.524, 8.098, 9.345]], "Te": [[7.117, 6.518, 7.22], [12.687, 11.906, 13.587], [4.129, 14.319, 12.099], [0.493, 9.288, 5.286], [13.882, 13.722, 11.887], [1.465, 12.839, 8.737], [0.975, 0.132, 9.82], [6.428, 2.715, 7.544], [4.306, 10.219, 3.59], [2.581, 7.37, 2.496], [8.397, 8.033, 3.868], [6.724, 10.245, 6.822], [4.509, 7.177, 10.6], [14.552, 1.975, 3.727], [7.615, 8.975, 1.437], [3.232, 2.849, 4.624], [4.566, 12.919, 4.334], [2.722, 0.83, 6.416], [13.624, 8.156, 2.176], [4.958, 1.516, 0.464], [5.588, 5.25, 1.914], [9.912, 13.951, 11.07], [14.213, 11.817, 8.024], [7.576, 3.964, 0.463], [1.722, 6.38, 7.711], [1.981, 15.018, 1.741], [9.673, 2.642, 12.733], [6.112, 0.527, 13.332], [5.015, 10.806, 8.867], [3.371, 3.1, 9.832], [8.026, 2.619, 10.439]]}}, "structure_relaxed_by_dft": {"cubic_cell_side_angstrom": 15.335, "positions_angstrom": {"Se": [[1.706, 1.915, 13.408], [11.74, 1.598, 9.683], [4.327, 12.496, 0.256], [2.139, 3.931, 1.282], [9.749, 5.22, 1.201], [3.327, 10.275, 8.889], [5.342, 6.094, 5.511], [12.318, 10.095, 5.95], [0.236, 3.664, 7.61], [11.118, 8.061, 14.549], [6.967, 0.745, 4.278], [12.052, 13.436, 5.324], [10.358, 0.274, 3.001], [13.572, 14.172, 1.688], [9.549, 9.407, 11.302], [10.574, 14.569, 14.942], [13.547, 6.845, 6.415], [0.471, 13.529, 4.638], [3.878, 4.653, 13.536], [10.085, 7.833, 7.859], [8.009, 6.735, 13.528], [6.177, 14.13, 7.512], [9.02, 11.497, 14.334], [8.677, 12.838, 5.046], [10.802, 11.907, 2.265], [9.574, 0.417, 7.166], [1.753, 11.551, 12.931], [0.676, 4.764, 11.211], [1.006, 8.49, 10.859], [5.506, 10.826, 12.394], [12.964, 0.531, 12.86], [8.567, 4.241, 4.647], [12.931, 8.98, 9.555], [13.885, 0.684, 6.838], [5.008, 7.929, 14.738], [1.217, 8.103, 14.441], [10.949, 6.182, 11.206], [0.962, 11.165, 1.627], [10.066, 4.146, 7.927], [7.457, 13.636, 1.605]], "Si": [[4.398, 8.852, 12.731], [9.44, 12.945, 0.714], [10.871, 8.101, 9.982], [9.927, 7.601, 12.666], [9.704, 2.056, 8.784], [3.202, 10.775, 1.258], [0.604, 1.404, 7.616], [1.794, 2.186, 2.751], [3.168, 2.932, 14.847], [7.104, 5.904, 4.053], [3.064, 8.604, 0.362], [10.56, 12.901, 13.354], [11.798, 13.811, 3.071], [14.147, 13.877, 6.104], [2.077, 9.294, 12.7], [3.91, 12.177, 13.358], [6.5, 12.673, 5.757], [13.978, 8.718, 5.151], [12.249, 8.402, 7.451], [1.704, 4.491, 9.175], [7.379, 0.493, 6.533], [8.414, 14.494, 3.497], [2.459, 3.614, 12.067], [9.197, 7.155, 0.117], [15.188, 15.051, 3.035], [0.814, 9.299, 2.957], [11.009, 0.679, 11.65], [8.068, 4.288, 6.859], [2.928, 8.143, 9.652]], "Te": [[6.841, 6.386, 7.551], [12.821, 11.787, 13.3], [3.931, 14.407, 12.195], [0.969, 9.67, 5.427], [13.858, 13.787, 11.678], [1.492, 13.438, 8.782], [0.76, 0.467, 9.966], [6.313, 2.554, 7.499], [4.337, 10.371, 3.504], [2.62, 7.502, 2.565], [8.667, 7.916, 3.957], [6.669, 10.265, 6.493], [4.838, 7.148, 10.952], [14.769, 2.134, 3.597], [7.894, 8.831, 1.526], [3.349, 2.794, 4.655], [4.649, 13.098, 4.109], [2.723, 0.724, 6.367], [13.819, 8.395, 2.668], [5.022, 1.439, 0.412], [5.756, 5.267, 2.033], [9.864, 13.812, 11.12], [14.458, 12.244, 8.019], [7.682, 3.761, 0.724], [2.243, 6.567, 7.82], [1.97, 15.232, 1.678], [9.473, 2.355, 12.733], [6.005, 0.447, 13.339], [5.835, 10.636, 9.059], [3.68, 3.117, 9.928], [7.796, 2.162, 10.467]]}}, "run_times": ["melt and quench on a learned NEP in LAMMPS, and an anneal on PET-MAD-S 1.6, 6 runs (100 atoms): 883 to 1,021 s each on 4 vCPUs (AMD EPYC).", "r²SCAN+rVV10 relaxation in VASP, 6 runs (100 atoms): 470 to 5,149 s each on 16 vCPUs (AMD EPYC, Intel Xeon).", "r²SCAN response to a field in VASP, 4 runs (100 atoms): 2,317 to 3,866 s each on 16 vCPUs (AMD EPYC).", "r²SCAN+rVV10 force constants in VASP, 4 runs (100 atoms): 664 to 833 s each on 16 vCPUs (AMD EPYC, Intel Xeon).", "r²SCAN+rVV10 elastic constants in VASP, 6 runs (100 atoms): 1,077 to 2,257 s each on 16 vCPUs (AMD EPYC, Intel Xeon).", "HSE06 levels in VASP, 4 runs (100 atoms): 177 to 323 s each on 16 vCPUs (AMD EPYC).", "r²SCAN optical spectrum in VASP, 4 runs (100 atoms): 586 to 946 s each on 16 vCPUs (AMD EPYC)."]}